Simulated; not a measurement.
{"formula": "Ba2B4Se13", "space_group": "P2_1/c", "property": "self-trapping of a carrier as a small polaron", "of": {"carrier": "hole"}, "method": {"name": "r²SCAN supercell at one k-point, searched from several distortions in PBEsol, with the carrier's self-interaction avoided by taking its energy from an orbital of the distorted, neutral cell and its forces from a run with a twentieth of it, and corrected for the cell's size", "program": "VASP 6.6.1, with our DFT code for the permittivities, and pydefect 0.10.1 for the correction", "known_error": "In 34 cases in oxides and halides, of which only three were free holes, it agreed with measurement on whether a carrier traps itself."}, "notes": ["The remaining notes are on the crystal's structure and ground state.", "The gap in r²SCAN is typically 20 to 30% too narrow, by our tests."], "caution": "Some of these results are doubtful; see the notes after them.", "structure": {"cell": {"a": 12.89, "b": 11.791, "c": 13.103, "beta": 103.54}, "sites": [["Ba", "4e", 0.1028, 0.1008, 0.2197], ["Ba", "4e", 0.3624, 0.5909, 0.1081], ["B", "4e", 0.0299, 0.726, 0.0876], ["B", "4e", 0.2167, 0.2204, 0.52], ["B", "4e", 0.2368, 0.7314, 0.2948], ["B", "4e", 0.4842, 0.7269, 0.3993], ["Se", "4e", 0.0395, 0.1501, 0.8381], ["Se", "4e", 0.0864, 0.1153, 0.4878], ["Se", "4e", 0.1026, 0.6823, 0.4905], ["Se", "4e", 0.1323, 0.6254, 0.1951], ["Se", "4e", 0.1655, 0.6734, 0.8915], ["Se", "4e", 0.1849, 0.1131, 0.9844], ["Se", "4e", 0.2821, 0.2061, 0.6777], ["Se", "4e", 0.2976, 0.6422, 0.7144], ["Se", "4e", 0.3107, 0.1433, 0.433], ["Se", "4e", 0.3543, 0.621, 0.3706], ["Se", "4e", 0.419, 0.1545, 0.1857], ["Se", "4e", 0.4415, 0.6087, 0.8637], ["Se", "4e", 0.4552, 0.2255, 0.9426]], "relaxed_in": "r²SCAN", "starting_structure": "a measured one from the Crystallography Open Database"}, "values": {"trapping_energy_eV": null}, "ground_state": {"method": "r²SCAN", "program": "our DFT code", "energy_above_hull_meV_per_atom": 0, "magnetic_order": "none"}, "notes_on_the_results": {"notes": ["The supercell has 76 atoms, and its images lie 11.8 Å apart. In that cell, at one mean-value k-point, away from Γ, VASP relaxed six starting distortions with PBEsol, and then with r²SCAN the two lowest that stayed localised. In r²SCAN, at that k-point, the undistorted cell's highest filled orbital is 96% on Se, counting only what lies within spheres about the atoms. The hole's level is the energy of the highest filled orbital of the distorted, neutral cell.", "The numbers below aren't settled, and the hole may not be trapped at all, since it is spread over many atoms, and bound only by the correction for the cell's size.", "The hole may trap itself, but gains only 0.06 eV over a free one at the valence-band top, which is within this method's error. Its level lies 0.28 eV above that edge, and the distortion costs 0.22 eV of that. But here the hole lies on a row of Se atoms, 6.79 to 6.95 Å apart, that runs right through the supercell and its images, though the correction for the cell's size takes it for a point charge. So its shape and its level's depth can't be trusted, and its gain is probably too large. In Ca₃SrO₄, the one oxide whose holes we tested for this, in PBEsol, larger cells lowered the gain by up to 0.1 eV.", "23% of its orbital is on one Se, with 33% in all on three more Se, up to 6.8 Å away. The first Se's bond to B, of 2.04 Å, hardly changes, its bond to Se, of 2.40 Å, hardly changes, and its bond to Ba, of 3.50 Å, lengthens by 0.13 Å.", "These energies already include pydefect's correction for the cell's small size, mostly for the ions' polarisation beyond it. It lowers the hole's energy by 0.11 eV and deepens its level by 0.20 eV, but those parts depend on the supercell, and only the totals belong to the crystal. The correction uses a high-frequency permittivity of 4.7 to 7.3 by axis, and a static permittivity of 8.4 to 11.1 by axis.", "Other starting structures left the hole on and around one Se (one with 1 B, 1 Ba and 1 Se neighbours), 0.05 eV higher (too little to tell which is truly lower). Spin–orbit coupling is left out, which on Se could change the trapping energy by a tenth of an eV or more.", "Hopping barrier: not settled, since the carrier's equivalent sites lie too far apart for this cell."]}, "run_times": {"this_property": ["Our DFT code, r²SCAN single point (76 atoms, 6 k-points): 21 s on 16 vCPUs (AMD EPYC).", "Our DFT code, r²SCAN DFPT Γ-point phonons, permittivity and Born charges with their ground state (76 atoms, 8 k-points, further k-points of its own for the field's response): 32 min on 16 vCPUs (AMD EPYC).", "pydefect, finite-size charge corrections, 6 runs: 2 to 6 s each on 4 vCPUs, summing to 22 s."]}}